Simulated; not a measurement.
{"series": "H beside O on the N site of GaN in a stack of SiO₂ on the polar faces of GaN, by its depth at interface 1, the Ga face, (0001), of GaN under SiO₂", "what_changes": "its depth, and with it the local bonds and strain, which differ from site to site", "about": "These values are gathered from the members' own records, and the series may have further members that aren't given here. A pair of members is compared in the methods that have both. The methods disagree on it if two put it in opposite orders, each by more than any stated margin, and it's otherwise too close to tell if one is within that margin. Signs are counted likewise. A percentage is null where the mean size is within the margin. Agreement between methods doesn't show that they're right.", "quantities": [{"quantity": "the binding energy against the free atoms or radicals, in eV, with the Fermi level at mid-gap in GaN", "methods_and_checks": ["Plane-wave PAW DFT, with waves that fade out about a cutoff of 510 eV and end at 561, the one k-point (¼, ¼, ¼) and 0.01 eV of Gaussian smearing. The meta-GGA r²SCAN and the screened hybrid HSE06 each relaxed all the atoms, at a fixed lattice. The learned potential PET-MAD proposed the forms. Each defect is in its lowest held charge, and a group such as OH is whole unless a note says otherwise. A layer's band edges are calculated apart, in the same functional on a k-mesh, and lined up by the potential at its inner atoms. They are the bulk material's, and lack a thin layer's confinement, though a monolayer's are those of the lone sheet. A crystal's have r²SCAN's shift from spin–orbit coupling, which nothing else has, and a glass's lie in the tails of its bands. Against 10 measured activation energies of H₂'s reaction with dangling bonds and of the H's loss, with zero-point terms, HSE06 was 0.35 eV off on average (16% of their size). That missed our marks, but beat predicting no change between like cases. The others' mean misses were: HISS 0.36 eV (17%), r²SCAN 0.39 eV (18%). At the Si and Ge of a channel, its barriers counted from H₂ in the gas were on average 0.33 eV too low (21%), and its energies to free an H atom 0.48 eV too high (18%). Some of the measured barriers count from H₂ dissolved in the oxide, which could move that first error by 0.1 eV (6%) either way. Those are all in Si, SiGe, SiC or SiO₂, and no other material's, passivant's or step's energy was checked. r²SCAN's anharmonic X–H stretches were on average 2.6% from 12 measured ones, some of them on free surfaces. That failed our check, as it did no better between like cases than predicting no change. Against 10 measured levels of dangling bonds at Si and SiC under SiO₂, HSE06 was 0.58 eV off on average (28% of the gap). That failed our check, as it did no better between like cases than predicting no change. On Si its +1/0 levels were on average 0.31 eV too low (28%), and its 0/−1 levels 0.13 eV too high (12%). On SiC those of a C adatom over a second-layer C, which may not be the measured centre, were 2.01 eV too high (62%). On the hollow site, which was tried afterwards, its +1/0 level was 0.43 eV too low (13%), and its 0/−1 level 0.92 eV too high (28%). Against 46 measured levels of main-group defects in bulk crystals, placed in the middle of such stacks' channels, HSE06 gave a value for 43, and was 0.13 eV off on average (7% of the gap). That missed our marks, but beat predicting no change between like cases. Against 24 measured levels of transition metals placed likewise, HSE06 was 0.18 eV off on average (13% of the gap). That passed our check. Against 9 measured levels in insulators, which are less surely assigned, HSE06 gave a value for 7, and was 0.54 eV off on average (8% of the insulator's calculated gap), mostly too low. That missed our marks, but beat predicting no change between like cases. Against 36 measured valence offsets at insulators, HSE06 was 0.73 eV off on average (36% of their size), mostly too low. That missed our marks, but beat predicting no change between like cases. HSE06's isotropic hyperfine couplings were a median of 22% from 9 measured ones. That missed our marks, but beat predicting no change between like cases. For SiO₂ on the polar faces of GaN, the HSE06 barrier for holes from GaN into amorphous SiO₂, at its (0001) face, is 1.16 eV (53%) under the median of 4 laboratories' measurements, which span 1.4 eV. For SiO₂ on the polar faces of GaN, the HSE06 barrier for holes from GaN into amorphous SiO₂, at its (000-1) face, is 1.60 eV (60%) under the median of 2 laboratories' measurements, which span 1.1 eV. For SiO₂ on the polar faces of GaN, the HSE06 barrier for electrons from GaN into amorphous SiO₂, at its (0001) face, is 0.31 eV (11%) over one laboratory's measurement. For SiO₂ on the polar faces of GaN, the HSE06 barrier for electrons from GaN into amorphous SiO₂, at its (000-1) face, is 1.10 eV (52%) over one laboratory's measurement."], "members": [{"member": "at a depth of 1.4 Å (N133, which was bonded to four Ga)", "note": "At mid-gap HSE06 has the charge +1 when bare, and +2 with the passivant. With the passivant: In HSE06 these atoms have left their sites in the clean stack, by up to 4.2 Å: in charge +3 and 0, Ga149. The energies and levels of such a charge include that rearrangement.", "HSE06": 2.69, "HISS": 2.7, "r²SCAN": 2.56}, {"member": "at a depth of 3.9 Å (N101, which was bonded to four Ga)", "note": "At mid-gap HSE06 has the charge +1 when bare, and +2 with the passivant. ", "HSE06": 1.37, "HISS": 1.36}, {"member": "at a depth of 6.5 Å (N68, which was bonded to four Ga)", "note": "At mid-gap HSE06 has the charge +1 when bare, and +2 with the passivant. With the passivant: In charge +2 the atoms ended in different forms in HSE06 and r²SCAN, so part of their difference is one of structure."}]}, {"quantity": "the energy that passivation takes up, in eV, with atoms exchanged with their elements and the Fermi level at mid-gap in GaN", "methods_and_checks": ["Plane-wave PAW DFT, with waves that fade out about a cutoff of 510 eV and end at 561, the one k-point (¼, ¼, ¼) and 0.01 eV of Gaussian smearing. The meta-GGA r²SCAN and the screened hybrid HSE06 each relaxed all the atoms, at a fixed lattice. The learned potential PET-MAD proposed the forms. Each defect is in its lowest held charge, and a group such as OH is whole unless a note says otherwise. A layer's band edges are calculated apart, in the same functional on a k-mesh, and lined up by the potential at its inner atoms. They are the bulk material's, and lack a thin layer's confinement, though a monolayer's are those of the lone sheet. A crystal's have r²SCAN's shift from spin–orbit coupling, which nothing else has, and a glass's lie in the tails of its bands. Against 10 measured activation energies of H₂'s reaction with dangling bonds and of the H's loss, with zero-point terms, HSE06 was 0.35 eV off on average (16% of their size). That missed our marks, but beat predicting no change between like cases. The others' mean misses were: HISS 0.36 eV (17%), r²SCAN 0.39 eV (18%). At the Si and Ge of a channel, its barriers counted from H₂ in the gas were on average 0.33 eV too low (21%), and its energies to free an H atom 0.48 eV too high (18%). Some of the measured barriers count from H₂ dissolved in the oxide, which could move that first error by 0.1 eV (6%) either way. Those are all in Si, SiGe, SiC or SiO₂, and no other material's, passivant's or step's energy was checked. r²SCAN's anharmonic X–H stretches were on average 2.6% from 12 measured ones, some of them on free surfaces. That failed our check, as it did no better between like cases than predicting no change. Against 10 measured levels of dangling bonds at Si and SiC under SiO₂, HSE06 was 0.58 eV off on average (28% of the gap). That failed our check, as it did no better between like cases than predicting no change. On Si its +1/0 levels were on average 0.31 eV too low (28%), and its 0/−1 levels 0.13 eV too high (12%). On SiC those of a C adatom over a second-layer C, which may not be the measured centre, were 2.01 eV too high (62%). On the hollow site, which was tried afterwards, its +1/0 level was 0.43 eV too low (13%), and its 0/−1 level 0.92 eV too high (28%). Against 46 measured levels of main-group defects in bulk crystals, placed in the middle of such stacks' channels, HSE06 gave a value for 43, and was 0.13 eV off on average (7% of the gap). That missed our marks, but beat predicting no change between like cases. Against 24 measured levels of transition metals placed likewise, HSE06 was 0.18 eV off on average (13% of the gap). That passed our check. Against 9 measured levels in insulators, which are less surely assigned, HSE06 gave a value for 7, and was 0.54 eV off on average (8% of the insulator's calculated gap), mostly too low. That missed our marks, but beat predicting no change between like cases. Against 36 measured valence offsets at insulators, HSE06 was 0.73 eV off on average (36% of their size), mostly too low. That missed our marks, but beat predicting no change between like cases. HSE06's isotropic hyperfine couplings were a median of 22% from 9 measured ones. That missed our marks, but beat predicting no change between like cases. For SiO₂ on the polar faces of GaN, the HSE06 barrier for holes from GaN into amorphous SiO₂, at its (0001) face, is 1.16 eV (53%) under the median of 4 laboratories' measurements, which span 1.4 eV. For SiO₂ on the polar faces of GaN, the HSE06 barrier for holes from GaN into amorphous SiO₂, at its (000-1) face, is 1.60 eV (60%) under the median of 2 laboratories' measurements, which span 1.1 eV. For SiO₂ on the polar faces of GaN, the HSE06 barrier for electrons from GaN into amorphous SiO₂, at its (0001) face, is 0.31 eV (11%) over one laboratory's measurement. For SiO₂ on the polar faces of GaN, the HSE06 barrier for electrons from GaN into amorphous SiO₂, at its (000-1) face, is 1.10 eV (52%) over one laboratory's measurement."], "members": [{"member": "at a depth of 1.4 Å (N133, which was bonded to four Ga)", "note": "At mid-gap HSE06 has the charge +1 when bare, and +2 with the passivant. With the passivant: In HSE06 these atoms have left their sites in the clean stack, by up to 4.2 Å: in charge +3 and 0, Ga149. The energies and levels of such a charge include that rearrangement."}, {"member": "at a depth of 3.9 Å (N101, which was bonded to four Ga)", "note": "At mid-gap HSE06 has the charge +1 when bare, and +2 with the passivant. ", "HSE06": 0.89}, {"member": "at a depth of 6.5 Å (N68, which was bonded to four Ga)", "note": "At mid-gap HSE06 has the charge +1 when bare, and +2 with the passivant. With the passivant: In charge +2 the atoms ended in different forms in HSE06 and r²SCAN, so part of their difference is one of structure."}]}, {"quantity": "the level +2/+1 with the passivant, in eV over the valence edge of GaN", "methods_and_checks": ["Plane-wave PAW DFT, with waves that fade out about a cutoff of 510 eV and end at 561, the one k-point (¼, ¼, ¼) and 0.01 eV of Gaussian smearing. The meta-GGA r²SCAN and the screened hybrid HSE06 each relaxed all the atoms, at a fixed lattice. The learned potential PET-MAD proposed the forms. Each defect is in its lowest held charge, and a group such as OH is whole unless a note says otherwise. A layer's band edges are calculated apart, in the same functional on a k-mesh, and lined up by the potential at its inner atoms. They are the bulk material's, and lack a thin layer's confinement, though a monolayer's are those of the lone sheet. A crystal's have r²SCAN's shift from spin–orbit coupling, which nothing else has, and a glass's lie in the tails of its bands. Against 10 measured activation energies of H₂'s reaction with dangling bonds and of the H's loss, with zero-point terms, HSE06 was 0.35 eV off on average (16% of their size). That missed our marks, but beat predicting no change between like cases. The others' mean misses were: HISS 0.36 eV (17%), r²SCAN 0.39 eV (18%). At the Si and Ge of a channel, its barriers counted from H₂ in the gas were on average 0.33 eV too low (21%), and its energies to free an H atom 0.48 eV too high (18%). Some of the measured barriers count from H₂ dissolved in the oxide, which could move that first error by 0.1 eV (6%) either way. Those are all in Si, SiGe, SiC or SiO₂, and no other material's, passivant's or step's energy was checked. r²SCAN's anharmonic X–H stretches were on average 2.6% from 12 measured ones, some of them on free surfaces. That failed our check, as it did no better between like cases than predicting no change. Against 10 measured levels of dangling bonds at Si and SiC under SiO₂, HSE06 was 0.58 eV off on average (28% of the gap). That failed our check, as it did no better between like cases than predicting no change. On Si its +1/0 levels were on average 0.31 eV too low (28%), and its 0/−1 levels 0.13 eV too high (12%). On SiC those of a C adatom over a second-layer C, which may not be the measured centre, were 2.01 eV too high (62%). On the hollow site, which was tried afterwards, its +1/0 level was 0.43 eV too low (13%), and its 0/−1 level 0.92 eV too high (28%). Against 46 measured levels of main-group defects in bulk crystals, placed in the middle of such stacks' channels, HSE06 gave a value for 43, and was 0.13 eV off on average (7% of the gap). That missed our marks, but beat predicting no change between like cases. Against 24 measured levels of transition metals placed likewise, HSE06 was 0.18 eV off on average (13% of the gap). That passed our check. Against 9 measured levels in insulators, which are less surely assigned, HSE06 gave a value for 7, and was 0.54 eV off on average (8% of the insulator's calculated gap), mostly too low. That missed our marks, but beat predicting no change between like cases. Against 36 measured valence offsets at insulators, HSE06 was 0.73 eV off on average (36% of their size), mostly too low. That missed our marks, but beat predicting no change between like cases. HSE06's isotropic hyperfine couplings were a median of 22% from 9 measured ones. That missed our marks, but beat predicting no change between like cases. For SiO₂ on the polar faces of GaN, the HSE06 barrier for holes from GaN into amorphous SiO₂, at its (0001) face, is 1.16 eV (53%) under the median of 4 laboratories' measurements, which span 1.4 eV. For SiO₂ on the polar faces of GaN, the HSE06 barrier for holes from GaN into amorphous SiO₂, at its (000-1) face, is 1.60 eV (60%) under the median of 2 laboratories' measurements, which span 1.1 eV. For SiO₂ on the polar faces of GaN, the HSE06 barrier for electrons from GaN into amorphous SiO₂, at its (0001) face, is 0.31 eV (11%) over one laboratory's measurement. For SiO₂ on the polar faces of GaN, the HSE06 barrier for electrons from GaN into amorphous SiO₂, at its (000-1) face, is 1.10 eV (52%) over one laboratory's measurement."], "members": [{"member": "at a depth of 1.4 Å (N133, which was bonded to four Ga)", "note": "In HSE06 these two charges are never the lowest together. With the passivant: In HSE06 these atoms have left their sites in the clean stack, by up to 4.2 Å: in charge +3 and 0, Ga149. The energies and levels of such a charge include that rearrangement.", "HSE06": 2.25, "HISS": 2.63, "TASK": 1.52, "r²SCAN": 1.61}, {"member": "at a depth of 3.9 Å (N101, which was bonded to four Ga)", "note": "In HSE06 these two charges are never the lowest together. ", "HSE06": 2.81, "HISS": 3.3, "TASK": 2.25}, {"member": "at a depth of 6.5 Å (N68, which was bonded to four Ga)", "note": "In HSE06 these two charges are never the lowest together. With the passivant: In charge +2 the atoms ended in different forms in HSE06 and r²SCAN, so part of their difference is one of structure.", "HSE06": 3.18, "HISS": 3.65, "TASK": 2.83, "r²SCAN": 2.5}], "agreement": {"margin": 0.05, "HISS against HSE06": {"on_each_member's_sign": {"agree": 3, "disagree": 0}, "on_each_pair's_order": {"agree": 3, "disagree": 0}, "mean_difference": 0.447, "mean_absolute_difference_as_percent_of_the_mean_size": 16.3, "mean_absolute_difference_in_changes_between_members_as_percent_of_their_mean_size": 11.8}, "TASK against HSE06": {"on_each_member's_sign": {"agree": 3, "disagree": 0}, "on_each_pair's_order": {"agree": 3, "disagree": 0}, "mean_difference": -0.547, "mean_absolute_difference_as_percent_of_the_mean_size": 19.9, "mean_absolute_difference_in_changes_between_members_as_percent_of_their_mean_size": 40.9}, "r²SCAN against HSE06": {"on_each_member's_sign": {"agree": 2, "disagree": 0}, "on_each_pair's_order": {"agree": 1, "disagree": 0}, "mean_difference": -0.66, "mean_absolute_difference_as_percent_of_the_mean_size": 24.3, "mean_absolute_difference_in_changes_between_members_as_percent_of_their_mean_size": 4.3}}}, {"quantity": "the level +2/0 with the passivant, in eV over the valence edge of GaN", "methods_and_checks": ["Plane-wave PAW DFT, with waves that fade out about a cutoff of 510 eV and end at 561, the one k-point (¼, ¼, ¼) and 0.01 eV of Gaussian smearing. The meta-GGA r²SCAN and the screened hybrid HSE06 each relaxed all the atoms, at a fixed lattice. The learned potential PET-MAD proposed the forms. Each defect is in its lowest held charge, and a group such as OH is whole unless a note says otherwise. A layer's band edges are calculated apart, in the same functional on a k-mesh, and lined up by the potential at its inner atoms. They are the bulk material's, and lack a thin layer's confinement, though a monolayer's are those of the lone sheet. A crystal's have r²SCAN's shift from spin–orbit coupling, which nothing else has, and a glass's lie in the tails of its bands. Against 10 measured activation energies of H₂'s reaction with dangling bonds and of the H's loss, with zero-point terms, HSE06 was 0.35 eV off on average (16% of their size). That missed our marks, but beat predicting no change between like cases. The others' mean misses were: HISS 0.36 eV (17%), r²SCAN 0.39 eV (18%). At the Si and Ge of a channel, its barriers counted from H₂ in the gas were on average 0.33 eV too low (21%), and its energies to free an H atom 0.48 eV too high (18%). Some of the measured barriers count from H₂ dissolved in the oxide, which could move that first error by 0.1 eV (6%) either way. Those are all in Si, SiGe, SiC or SiO₂, and no other material's, passivant's or step's energy was checked. r²SCAN's anharmonic X–H stretches were on average 2.6% from 12 measured ones, some of them on free surfaces. That failed our check, as it did no better between like cases than predicting no change. Against 10 measured levels of dangling bonds at Si and SiC under SiO₂, HSE06 was 0.58 eV off on average (28% of the gap). That failed our check, as it did no better between like cases than predicting no change. On Si its +1/0 levels were on average 0.31 eV too low (28%), and its 0/−1 levels 0.13 eV too high (12%). On SiC those of a C adatom over a second-layer C, which may not be the measured centre, were 2.01 eV too high (62%). On the hollow site, which was tried afterwards, its +1/0 level was 0.43 eV too low (13%), and its 0/−1 level 0.92 eV too high (28%). Against 46 measured levels of main-group defects in bulk crystals, placed in the middle of such stacks' channels, HSE06 gave a value for 43, and was 0.13 eV off on average (7% of the gap). That missed our marks, but beat predicting no change between like cases. Against 24 measured levels of transition metals placed likewise, HSE06 was 0.18 eV off on average (13% of the gap). That passed our check. Against 9 measured levels in insulators, which are less surely assigned, HSE06 gave a value for 7, and was 0.54 eV off on average (8% of the insulator's calculated gap), mostly too low. That missed our marks, but beat predicting no change between like cases. Against 36 measured valence offsets at insulators, HSE06 was 0.73 eV off on average (36% of their size), mostly too low. That missed our marks, but beat predicting no change between like cases. HSE06's isotropic hyperfine couplings were a median of 22% from 9 measured ones. That missed our marks, but beat predicting no change between like cases. For SiO₂ on the polar faces of GaN, the HSE06 barrier for holes from GaN into amorphous SiO₂, at its (0001) face, is 1.16 eV (53%) under the median of 4 laboratories' measurements, which span 1.4 eV. For SiO₂ on the polar faces of GaN, the HSE06 barrier for holes from GaN into amorphous SiO₂, at its (000-1) face, is 1.60 eV (60%) under the median of 2 laboratories' measurements, which span 1.1 eV. For SiO₂ on the polar faces of GaN, the HSE06 barrier for electrons from GaN into amorphous SiO₂, at its (0001) face, is 0.31 eV (11%) over one laboratory's measurement. For SiO₂ on the polar faces of GaN, the HSE06 barrier for electrons from GaN into amorphous SiO₂, at its (000-1) face, is 1.10 eV (52%) over one laboratory's measurement."], "members": [{"member": "at a depth of 1.4 Å (N133, which was bonded to four Ga)", "note": "With the passivant: In HSE06 these atoms have left their sites in the clean stack, by up to 4.2 Å: in charge +3 and 0, Ga149. The energies and levels of such a charge include that rearrangement.", "HSE06": 1.86, "HISS": 2.25, "TASK": 1.34, "r²SCAN": 1.29}, {"member": "at a depth of 3.9 Å (N101, which was bonded to four Ga)", "HSE06": 2.76, "HISS": 3.22, "TASK": 2.29}, {"member": "at a depth of 6.5 Å (N68, which was bonded to four Ga)", "note": "With the passivant: In charge +2 the atoms ended in different forms in HSE06 and r²SCAN, so part of their difference is one of structure.", "HSE06": 2.21, "HISS": 2.64, "TASK": 1.71, "r²SCAN": 1.6}], "agreement": {"margin": 0.05, "HISS against HSE06": {"on_each_member's_sign": {"agree": 3, "disagree": 0}, "on_each_pair's_order": {"agree": 3, "disagree": 0}, "mean_difference": 0.427, "mean_absolute_difference_as_percent_of_the_mean_size": 18.7, "mean_absolute_difference_in_changes_between_members_as_percent_of_their_mean_size": 7.8}, "TASK against HSE06": {"on_each_member's_sign": {"agree": 3, "disagree": 0}, "on_each_pair's_order": {"agree": 3, "disagree": 0}, "mean_difference": -0.497, "mean_absolute_difference_as_percent_of_the_mean_size": 21.8, "mean_absolute_difference_in_changes_between_members_as_percent_of_their_mean_size": 5.6}, "r²SCAN against HSE06": {"on_each_member's_sign": {"agree": 2, "disagree": 0}, "on_each_pair's_order": {"agree": 1, "disagree": 0}, "mean_difference": -0.59, "mean_absolute_difference_as_percent_of_the_mean_size": 29.0, "mean_absolute_difference_in_changes_between_members_as_percent_of_their_mean_size": 11.4}}}, {"quantity": "the level +1/0 with the passivant, in eV over the valence edge of GaN", "methods_and_checks": ["Plane-wave PAW DFT, with waves that fade out about a cutoff of 510 eV and end at 561, the one k-point (¼, ¼, ¼) and 0.01 eV of Gaussian smearing. The meta-GGA r²SCAN and the screened hybrid HSE06 each relaxed all the atoms, at a fixed lattice. The learned potential PET-MAD proposed the forms. Each defect is in its lowest held charge, and a group such as OH is whole unless a note says otherwise. A layer's band edges are calculated apart, in the same functional on a k-mesh, and lined up by the potential at its inner atoms. They are the bulk material's, and lack a thin layer's confinement, though a monolayer's are those of the lone sheet. A crystal's have r²SCAN's shift from spin–orbit coupling, which nothing else has, and a glass's lie in the tails of its bands. Against 10 measured activation energies of H₂'s reaction with dangling bonds and of the H's loss, with zero-point terms, HSE06 was 0.35 eV off on average (16% of their size). That missed our marks, but beat predicting no change between like cases. The others' mean misses were: HISS 0.36 eV (17%), r²SCAN 0.39 eV (18%). At the Si and Ge of a channel, its barriers counted from H₂ in the gas were on average 0.33 eV too low (21%), and its energies to free an H atom 0.48 eV too high (18%). Some of the measured barriers count from H₂ dissolved in the oxide, which could move that first error by 0.1 eV (6%) either way. Those are all in Si, SiGe, SiC or SiO₂, and no other material's, passivant's or step's energy was checked. r²SCAN's anharmonic X–H stretches were on average 2.6% from 12 measured ones, some of them on free surfaces. That failed our check, as it did no better between like cases than predicting no change. Against 10 measured levels of dangling bonds at Si and SiC under SiO₂, HSE06 was 0.58 eV off on average (28% of the gap). That failed our check, as it did no better between like cases than predicting no change. On Si its +1/0 levels were on average 0.31 eV too low (28%), and its 0/−1 levels 0.13 eV too high (12%). On SiC those of a C adatom over a second-layer C, which may not be the measured centre, were 2.01 eV too high (62%). On the hollow site, which was tried afterwards, its +1/0 level was 0.43 eV too low (13%), and its 0/−1 level 0.92 eV too high (28%). Against 46 measured levels of main-group defects in bulk crystals, placed in the middle of such stacks' channels, HSE06 gave a value for 43, and was 0.13 eV off on average (7% of the gap). That missed our marks, but beat predicting no change between like cases. Against 24 measured levels of transition metals placed likewise, HSE06 was 0.18 eV off on average (13% of the gap). That passed our check. Against 9 measured levels in insulators, which are less surely assigned, HSE06 gave a value for 7, and was 0.54 eV off on average (8% of the insulator's calculated gap), mostly too low. That missed our marks, but beat predicting no change between like cases. Against 36 measured valence offsets at insulators, HSE06 was 0.73 eV off on average (36% of their size), mostly too low. That missed our marks, but beat predicting no change between like cases. HSE06's isotropic hyperfine couplings were a median of 22% from 9 measured ones. That missed our marks, but beat predicting no change between like cases. For SiO₂ on the polar faces of GaN, the HSE06 barrier for holes from GaN into amorphous SiO₂, at its (0001) face, is 1.16 eV (53%) under the median of 4 laboratories' measurements, which span 1.4 eV. For SiO₂ on the polar faces of GaN, the HSE06 barrier for holes from GaN into amorphous SiO₂, at its (000-1) face, is 1.60 eV (60%) under the median of 2 laboratories' measurements, which span 1.1 eV. For SiO₂ on the polar faces of GaN, the HSE06 barrier for electrons from GaN into amorphous SiO₂, at its (0001) face, is 0.31 eV (11%) over one laboratory's measurement. For SiO₂ on the polar faces of GaN, the HSE06 barrier for electrons from GaN into amorphous SiO₂, at its (000-1) face, is 1.10 eV (52%) over one laboratory's measurement."], "members": [{"member": "at a depth of 1.4 Å (N133, which was bonded to four Ga)", "note": "In HSE06 these two charges are never the lowest together. With the passivant: In HSE06 these atoms have left their sites in the clean stack, by up to 4.2 Å: in charge +3 and 0, Ga149. The energies and levels of such a charge include that rearrangement.", "HSE06": 1.46, "HISS": 1.86, "TASK": 1.15, "r²SCAN": 0.98}, {"member": "at a depth of 3.9 Å (N101, which was bonded to four Ga)", "note": "In HSE06 these two charges are never the lowest together. ", "HSE06": 2.71, "HISS": 3.14, "TASK": 2.34}, {"member": "at a depth of 6.5 Å (N68, which was bonded to four Ga)", "note": "In HSE06 these two charges are never the lowest together. With the passivant: In charge +2 the atoms ended in different forms in HSE06 and r²SCAN, so part of their difference is one of structure.", "HSE06": 1.24, "HISS": 1.63, "TASK": 0.59, "r²SCAN": 0.7}], "agreement": {"margin": 0.05, "HISS against HSE06": {"on_each_member's_sign": {"agree": 3, "disagree": 0}, "on_each_pair's_order": {"agree": 3, "disagree": 0}, "mean_difference": 0.407, "mean_absolute_difference_as_percent_of_the_mean_size": 22.6, "mean_absolute_difference_in_changes_between_members_as_percent_of_their_mean_size": 2.7}, "TASK against HSE06": {"on_each_member's_sign": {"agree": 3, "disagree": 0}, "on_each_pair's_order": {"agree": 3, "disagree": 0}, "mean_difference": -0.443, "mean_absolute_difference_as_percent_of_the_mean_size": 24.6, "mean_absolute_difference_in_changes_between_members_as_percent_of_their_mean_size": 23.1}, "r²SCAN against HSE06": {"on_each_member's_sign": {"agree": 2, "disagree": 0}, "on_each_pair's_order": {"agree": 1, "disagree": 0}, "mean_difference": -0.51, "mean_absolute_difference_as_percent_of_the_mean_size": 37.8, "mean_absolute_difference_in_changes_between_members_as_percent_of_their_mean_size": 27.3}}}]}